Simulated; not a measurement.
{"formula": "Na2In2GeS6", "space_group": "Cc", "property": "relaxed structure and ground state", "method": {"name": "vdW-DF-cx", "program": "VASP 6.6.1", "in_general": "The crystal is relaxed with density functional theory in VASP, a plane-wave PAW code, using vdW-DF-cx, a nonlocal van der Waals functional, with spin. DFT starts from a learned potential's guess (PET-MAD or PET-OMat) where that lies near the starting structure, and from the starting structure too where the guess goes far. A few collinear magnetic orders are tried wherever a moment survives, and the relaxation keeps the starting symmetry unless such an order lowers it. All this is at 0 K, for perfectly ordered crystals, without zero-point energy, spin–orbit coupling or a Hubbard U. VASP gives the energies, forces and stresses, and our own optimiser moves the atoms and the cell, with the stress corrected for the finite cutoff."}, "caution": "Some of these results are doubtful; see the notes after them.", "values": {"volume_Å3_per_atom": 25.23, "density_g_per_cm3": 3.23, "formation_energy_eV_per_atom": -0.773, "band_gap_eV": 2.26, "least_direct_gap_eV": 2.26, "magnetic_order": "none"}, "structure": {"cell": {"a": 12.14, "b": 7.861, "c": 12.285, "beta": 108.77}, "sites": [["Na", "4a", 0, 0.0737, 0], ["Na", "4a", 0.2177, 0.3034, 0.6702], ["In", "4a", 0.0375, 0.419, 0.3124], ["In", "4a", 0.3519, 0.063, 0.0074], ["Ge", "4a", 0.2916, 0.2234, 0.2539], ["S", "4a", 0.0173, 0.277, 0.4826], ["S", "4a", 0.2121, 0.0006, 0.8101], ["S", "4a", 0.2157, 0.2541, 0.0648], ["S", "4a", 0.2508, 0.4535, 0.3419], ["S", "4a", 0.4151, 0.1964, 0.6256], ["S", "4a", 0.4847, 0.2281, 0.3004]], "relaxed_in": "vdW-DF-cx", "starting_structure": "a measured one from the Crystallography Open Database", "before_relaxation": {"space_group": "Cc", "cell": {"a": 12.165, "b": 7.821, "c": 12.236, "beta": 108.66}, "sites": [["Na", "4a", 0, 0.0716, 0], ["Na", "4a", 0.2191, 0.316, 0.6571], ["In", "4a", 0.0347, 0.4207, 0.3075], ["In", "4a", 0.3517, 0.0651, 0.0025], ["Ge", "4a", 0.2895, 0.2224, 0.2519], ["S", "4a", 0.0154, 0.2778, 0.4767], ["S", "4a", 0.2127, 0.0024, 0.807], ["S", "4a", 0.2176, 0.2513, 0.0634], ["S", "4a", 0.2451, 0.4546, 0.3344], ["S", "4a", 0.4148, 0.1922, 0.6213], ["S", "4a", 0.4804, 0.2276, 0.3013]]}}, "measured": ["Measured at an unlisted temperature: a = 12.165 Å, b = 7.821 Å, c = 12.236 Å and β = 108.66° (Yohannan and Vidyasagar, Journal of Solid State Chemistry, 2016; COD 1561503). The relaxed volume is 0.6% larger. In the measured cell, the relaxed fractional coordinates put every atom within 0.16 Å of its measured place."], "notes_on_the_results": {"notes": ["Relaxed Na₂In₂GeS₆: space group Cc, 22 atoms in the primitive cell, 25.23 Å³ per atom, 3.23 g/cm³", "Neighbours: Na1 has 5 S (2 at 2.78, 2 at 2.86 and 1 at 3.03 Å) [distorted NaS₅ trigonal bipyramid]. Na2 has 4 S at 2.76 to 2.95 Å [NaS₄, with angles of 93 to 124°]. In1 and In2 have 4 S at 2.45 to 2.52 Å [InS₄ tetrahedron, angles 95 to 117°]. Ge has 4 S (2 at 2.22, 1 at 2.23 and 1 at 2.24 Å) [GeS₄ tetrahedron, angles 104 to 117°]. S1 and S5 have 2 In at 2.45 to 2.48 Å (100 to 103° apart) and 2 Na at 2.76 to 2.78 Å. S2, S3 and S6 have 1 Ge at 2.22 to 2.23 Å, 1 In at 2.50 to 2.52 Å (Ge–S–In 98 to 103°) and 1 Na at 2.86 to 2.95 Å. S4 has 1 Ge at 2.24 Å, 1 In at 2.51 Å and 2 Na at 2.78 and 3.03 Å. The shortest In–Ge distance is 3.57 Å, Na–Ge 3.63 Å, In–In 3.78 Å and Na–In 3.88 Å.", "DFT ends in this structure from a learned potential's guess. From the starting structure it ends in a similar one, which isn't clearly lower.", "Formation energy: −0.773 eV per atom, from bcc Na (space group Im-3m), tetragonal In (space group I4/mmm), Ge (space group Fd-3m) and orthorhombic S₈ (space group Fddd).", "Magnetism: no moments survive from a start with parallel spins.", "Band gap (vdW-DF-cx): 2.26 eV, direct, at Γ."]}, "run_times": {"this_calculation": ["The learned potential PET-MAD, first guess at the structure, which DFT may not use (22 atoms): 15 s on 4 vCPUs (AMD EPYC).", "VASP, vdW-DF-cx single point, 4 runs (22 atoms): from 2.3 min (15 k-points, spin-polarised, light settings) to 3.4 min (48 k-points) on 32 vCPUs, summing to 11 min.", "The learned potential PET-OMat, finite-difference Hessian to precondition DFT's relaxation, 3 runs (22 atoms): 9 to 13 s each on 4 vCPUs (AMD EPYC), summing to 33 s.", "VASP, vdW-DF-cx relaxation, 3 runs (22 atoms): from 3.2 min (15 k-points, 3 steps) to 5.5 min (9 k-points, 4 steps) on 32 vCPUs, summing to 13 min.", "VASP, vdW-DF-cx single point with band energies (22 atoms, 24 k-points, bands at 59 k-points): 4.8 min on 32 vCPUs (AMD EPYC).", "Together these used 16 vCPU-hours."]}}